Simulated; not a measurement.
{"property": "core-level binding energies and their shifts (XPS)", "surface": "bare Ta(110)", "species": "SiH2Cl2 (dichlorosilane), after a reaction on the surface. It is split into SiH (bonded to the surface's Ta), H (bonded to the surface's Ta) and 2 × Cl (bonded to the surface's Ta). Within the adsorbate 1 Si–H and 2 Si–Cl bonds opened.", "structure_from": "r²SCAN+rVV10 in our DFT code relaxed it, after a search with a learned potential. That search was for the whole adsorbate and met this product on the way, so other products may lie lower, and the barrier to it wasn't calculated. In that functional it lies at -6.51 eV from the clean slab and the free adsorbate.", "series": ["Core levels of the products of the adsorption of the chlorosilanes on bare Ta(110), changing the number of Cl", "Core levels of the products of the adsorption of the disubstituted silanes, SiH2X2, on bare Ta(110), changing the group X", "Core levels of the products of the adsorption of SiH2Cl2 on the close-packed faces of bare metals, changing the metal"], "slab": "The slab was cut from the bulk crystal, with 4 atomic layers. The lowest 2 are held at the bulk's places. Here its cell has 64 Ta, Si, 2 H and 2 Cl in all, on 1.23 nm², which makes 0.81 of the added species per nm².", "definition": "A binding energy is the energy that takes one electron out of that atom's core shell, with the other electrons relaxed and the nuclei held, as in the main line of an X-ray photoelectron spectrum (XPS). It counts from the Fermi level. For a shift from a gas, the clean face's work function is added. A shift is this line less the other, so that a positive one is a higher binding energy. Its initial-state part is the change in the depth of the shell's Kohn–Sham level without a hole, and its final-state part is the rest, which is negative where the hole is better screened. Satellites, multiplets and vibrations are left out.", "method": "Plane-wave PAW DFT in VASP 6.6.1, in r²SCAN, RPBE and PBEsol, all on that one structure, with a cutoff of 450 eV, real-space projectors, Gaussian smearing of 0.15 eV, a shifted 3×3 mesh, and the Coulomb kernel cut off across the vacuum. The PAW files are Ta_pv, Si_GW, H and Cl_GW. Each energy is the difference of two self-consistent total energies, with and without the hole (ΔSCF). The hole is spherical and has no spin, and the rest of the core is frozen. The runs have no spin. The electron goes to the Fermi level. Our own classical correction, for a charge and its mirror image with the calculated dipole, takes out the repulsion of the hole's periodic images. Charges are Bader's, from critic2, and count the hole's own. They're only a rough guide to a shift, since a hole makes its atom's basin swell, and the border between two atoms of one element moves easily. So a species' gain of Bader electrons overstates what the hole draws from the slab, most of all where its atom is bonded to the surface. A bond here is a distance within about 0.4 Å of the sum of two covalent radii. For H that is 0.3 Å, so a line's fragment may be named without an H that bridges to the surface.", "scale": "The calculation gives only differences, so each functional is made to match one measured line of each element, which no shift depends on: Si 2p3/2 at 107.1 eV in SiH4 gas (our estimate from the 107.3 eV that Ozaki et al., 2016 give for Si 2p, which we take for the doublet's centre); Cl 2p3/2 at 207.39 eV in HCl gas (as given by Beach, 1985); Ta 4f7/2 at 21.6 eV from the Fermi level in tantalum (as given by the X-Ray Data Booklet).", "known_errors": "Our lab check was on faces of metals, clean and with atoms or small molecules. r²SCAN missed 19 measured shifts of the substrate's own top atoms by 0.07 eV on average, or 20% of their mean size (RPBE by 0.06 eV and PBEsol by 0.06 eV), and by 0.1 at most, and had the right sign in 15 of the 15 of 0.2 eV or more. It missed 34 binding energies by 0.20 eV on average, or 0.05% (RPBE by 0.26 eV and PBEsol by 0.27 eV), and by 0.7 at most. In a change of those from one species or surface to another it missed by 0.29 eV, or 23% of the changes' mean size. That met our own marks. It had no case like this one, with such a species on this sort of substrate, so these values' errors may be larger. On the molecules by which we chose the PAW files, r²SCAN's shifts differed on average from those of all-electron PySCF, whose whole core relaxes, by 0.18 eV for Si (7%; 6 molecules; 0.11 eV in the final-state part alone), 0.09 eV for Cl (3%; 7 molecules; 0.03 eV in the final-state part alone) and 0.19 eV for Ta (6%; 3 molecules; 0.07 eV in the final-state part alone). In tests on Al, Cu or Ru, a line moved by 0.02 eV on average and 0.07 at most with the holes twice as far apart, at the same coverage (6 holes, in PBEsol); by 0.01 eV on average and 0.02 at most with a finer k-mesh (6 holes, in PBEsol); by 0.04 eV on average and 0.14 at most with a cutoff of 600 eV and exact projectors (6 holes, in r²SCAN). At the top of a tall species the holes' distance moved one by 0.11 eV. No thicker slab of a metal was tested. No shift of a surface species from a free molecule was checked against measurements, and such a one also has the error of the face's vacuum level. The lines are for this coverage, and include the field of the species in the other cells. In three PBEsol tests outside metals, a quarter of the coverage moved a line by 0.14 to 0.37 eV, or 14 to 27% of the species' change to the vacuum level. A line also depends on its structure: bonds 0.02 Å shorter moved one molecule's Hf 4f by 0.22 eV.", "not_calculated": "The lines of 1 further sort of atom in or beside the species.", "substrate": {"about": "Its own lines are of a hole in a supercell of 64 atoms of the bulk crystal, at the slab's calculated lattice. The scales' crystals have lattices of their own, so even a pure metal's line can differ a little from the one that sets its scale.", "binding_energy_eV": {"Ta 4f7/2": {"r²SCAN": 21.57, "RPBE": 21.57, "PBEsol": 21.57}}, "clean_face's_work_function_eV": {"r²SCAN": 4.89, "RPBE": 4.66, "PBEsol": 4.88}, "work_function_with_the_species_in_r²SCAN_eV": 4.68}, "lines": [{"line": "Si 2p3/2", "atom": "Si1", "which_is": "Si in SiH, bonded to H, and to 4 Ta of the surface", "atoms_like_it_with_itself": 1, "bond_lengths_ang": {"H": [1.5], "surface Ta": [2.51, 2.53, 2.75, 2.85]}, "height_over_the_clean_face's_outermost_heavy_atom_ang": 1.8, "binding_energy_eV": {"r²SCAN": 98.12, "RPBE": 98.27, "PBEsol": 98.4}, "shifts": [{"from": "free SiH2Cl2's Si bonded to 2 H and 2 Cl", "eV": {"r²SCAN": -5.84, "RPBE": -5.76, "PBEsol": -5.46}, "initial-state_part_in_r²SCAN_eV": -2.05, "final-state_part_in_r²SCAN_eV": -3.79}], "in_r²SCAN": {"bader_charge_without_and_with_the_hole_e": [-0.07, -0.64], "species'_gain_of_bader_electrons_with_the_hole": 1.24, "correction_for_the_hole's_images_already_included_eV": 0.0}}, {"line": "Cl 2p3/2", "atom": "Cl2", "which_is": "Cl, bonded to 3 Ta of the surface", "atoms_like_it_with_itself": 2, "bond_lengths_ang": {"surface Ta": [2.52, 2.55, 2.63]}, "height_over_the_clean_face's_outermost_heavy_atom_ang": 1.9, "binding_energy_eV": {"r²SCAN": 199.48, "RPBE": 199.52, "PBEsol": 199.55}, "shifts": [{"from": "free SiH2Cl2's Cl bonded to Si", "eV": {"r²SCAN": -2.08, "RPBE": -2.2, "PBEsol": -2.03}, "initial-state_part_in_r²SCAN_eV": 1.22, "final-state_part_in_r²SCAN_eV": -3.3}], "in_r²SCAN": {"bader_charge_without_and_with_the_hole_e": [-0.72, -0.16], "species'_gain_of_bader_electrons_with_the_hole": 0.51, "range_of_the_like_atoms'_initial-state_shifts_from_this_one_eV": [0.0, 0.26], "correction_for_the_hole's_images_already_included_eV": 0.0}}, {"line": "Ta 4f7/2", "atom": "Ta3", "which_is": "surface Ta bonded to H and 10 Ta, and to Si of the species", "atoms_like_it_with_itself": 1, "bond_lengths_ang": {"H": [2.02], "Ta": "2.76 to 3.58", "species Si": [2.51]}, "height_over_the_clean_face's_outermost_heavy_atom_ang": 0.0, "binding_energy_eV": {"r²SCAN": 21.82, "RPBE": 21.8, "PBEsol": 21.78}, "shifts": [{"from": "the substrate's own line", "eV": {"r²SCAN": 0.25, "RPBE": 0.23, "PBEsol": 0.22}, "initial-state_part_in_r²SCAN_eV": 0.24, "final-state_part_in_r²SCAN_eV": 0.01}], "in_r²SCAN": {"bader_charge_without_and_with_the_hole_e": [0.26, -0.51], "correction_for_the_hole's_images_already_included_eV": 0.0}}, {"line": "Ta 4f7/2", "atom": "Ta4", "which_is": "surface Ta bonded to H and 10 Ta", "atoms_like_it_with_itself": 2, "bond_lengths_ang": {"H": [2.03], "Ta": "2.76 to 3.33"}, "height_over_the_clean_face's_outermost_heavy_atom_ang": 0.0, "binding_energy_eV": {"r²SCAN": 21.85, "RPBE": 21.83, "PBEsol": 21.84}, "shifts": [{"from": "the substrate's own line", "eV": {"r²SCAN": 0.28, "RPBE": 0.27, "PBEsol": 0.27}, "initial-state_part_in_r²SCAN_eV": 0.37, "final-state_part_in_r²SCAN_eV": -0.09}], "in_r²SCAN": {"bader_charge_without_and_with_the_hole_e": [0.08, -0.61], "range_of_the_like_atoms'_initial-state_shifts_from_this_one_eV": [0.0, 0.17], "correction_for_the_hole's_images_already_included_eV": 0.0}}, {"line": "Ta 4f7/2", "atom": "Ta5", "which_is": "surface Ta bonded to 10 Ta, and to Cl and Si of the species", "atoms_like_it_with_itself": 2, "bond_lengths_ang": {"Ta": "2.85 to 3.35", "species Cl": [2.6], "species Si": [2.75]}, "height_over_the_clean_face's_outermost_heavy_atom_ang": 0.1, "binding_energy_eV": {"r²SCAN": 22.2, "RPBE": 22.16, "PBEsol": 22.16}, "shifts": [{"from": "the substrate's own line", "eV": {"r²SCAN": 0.64, "RPBE": 0.59, "PBEsol": 0.59}, "initial-state_part_in_r²SCAN_eV": 0.73, "final-state_part_in_r²SCAN_eV": -0.09}], "in_r²SCAN": {"bader_charge_without_and_with_the_hole_e": [0.38, -0.36], "range_of_the_like_atoms'_initial-state_shifts_from_this_one_eV": [0.0, 0.05], "correction_for_the_hole's_images_already_included_eV": 0.0}}, {"line": "Ta 4f7/2", "atom": "Ta6", "which_is": "surface Ta bonded to 10 Ta, and to Cl of the species", "atoms_like_it_with_itself": 4, "bond_lengths_ang": {"Ta": "2.78 to 3.41", "species Cl": [2.54]}, "height_over_the_clean_face's_outermost_heavy_atom_ang": 0.0, "binding_energy_eV": {"r²SCAN": 22.03, "RPBE": 22.0, "PBEsol": 22.0}, "shifts": [{"from": "the substrate's own line", "eV": {"r²SCAN": 0.47, "RPBE": 0.43, "PBEsol": 0.44}, "initial-state_part_in_r²SCAN_eV": 0.57, "final-state_part_in_r²SCAN_eV": -0.1}], "in_r²SCAN": {"bader_charge_without_and_with_the_hole_e": [0.08, -0.59], "range_of_the_like_atoms'_initial-state_shifts_from_this_one_eV": [-0.03, 0.04], "correction_for_the_hole's_images_already_included_eV": 0.0}}], "agreement_of_the_functionals": {"shifts_whose_sign_they_agree_on": 6, "shifts_whose_sign_they_disagree_on": 0, "their_mean_span": "0.11 eV, or 7% of the shifts' mean size"}, "clean_face's_top_atoms'_binding_energies_in_r²SCAN_eV": ["Ta bonded to 10 Ta, 0.0 Å deep: 21.91", "Ta bonded to 14 Ta, 2.2 Å deep: 21.58"], "structure": {"about": "In Å, with z along the outward normal. The atoms with lines are numbered, and the rest of the species and the slab's nearest atoms follow.", "cell_ang": [[11.41, 0.0, 0.0], [-3.803, 10.757, 0.0], [0.0, 0.0, 21.0]], "atoms": ["Si1 0.00 0.00 0.00", "Cl2 -1.55 3.21 0.12", "Ta3 -1.10 -1.43 -1.74", "Ta4 -3.86 6.71 -1.82", "Ta5 1.77 -1.27 -1.68", "Ta6 2.78 -4.05 -1.75", "H 0.03 0.09 1.49", "Cl 3.35 -2.37 0.08", "H -1.47 -3.11 -0.69", "Ta -2.98 4.09 -1.76", "Ta 1.00 1.47 -1.81", "Ta -0.04 4.11 -1.72", "Ta 4.75 -1.27 -1.75", "Ta -1.92 1.30 -1.65", "Ta -4.80 5.40 -4.05", "Ta -1.96 -2.67 -4.05", "Ta -2.90 8.10 -4.02", "Ta 1.85 -5.36 -4.04", "Ta 3.75 -2.67 -3.99", "Ta -3.91 -1.26 -1.80", "Ta 2.80 0.02 -4.03", "Ta -6.74 6.75 -1.76", "Ta -0.06 0.04 -4.01", "Ta 5.67 -4.06 -1.81", "Ta -2.89 0.04 -4.02", "Ta 4.70 -5.35 -4.05", "Ta -5.78 4.08 -1.81", "Ta 3.78 1.38 -1.82"]}, "run_times": ["the ground state of a slab in VASP, in PBEsol and then RPBE and then r²SCAN (69 atoms): 2,604 s on 16 vCPUs (Intel Xeon).", "a core hole of a slab in VASP, in PBEsol and then RPBE and then r²SCAN, 6 runs (69 atoms): 1,841 to 3,990 s each on 16 vCPUs (AMD EPYC, Intel Xeon)."]}